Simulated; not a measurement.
{"fragment": "SiH3N(CH3)2", "formula": "SiC2H9N", "covered_by": "CH2CHCH2*, 3 in the cell, or 2.9 a nm²", "face": "δ-Ni₂Si(100)", "about": "Part of a network of reactions for the thermal atomic layer deposition of Ni2Si on itself. The slab was cut from the crystal at rev-vdW-DF2's lattice (a = 5.016, b = 3.715, c = 7.040 Å), and is 6.9 Å thick, with its lowest 44% of atoms held and Ni outermost. In rev-vdW-DF2 it had the lowest surface energy, by only 1 to 3%, of 57 endings of 9 low-index faces that aren't polar, each in its smallest cell, at chemical potentials midway between those of the film's equilibria with its two neighbouring solids. In rev-vdW-DF2's tests of this slab with Cl, CO and an adatom, a finer k-mesh than the energies' moved an energy of adsorption by up to 0.007 eV (0.5%), a wider cell (where the site was the same) by 0.009 eV (0.7%), and more held layers by 0.07 eV (5.0%), where the percentages are of those energies' mean size. The film is taken to be this form of the crystal, though it may grow in another, or be amorphous.", "method": "Plane-wave PAW DFT in our DFT code. rev-vdW-DF2 made the structures and vibrations, from starts that learned potentials proposed, and r²SCAN+rVV10, optB88-vdW and RPBE are single points on those structures. optB88-vdW is close kin to rev-vdW-DF2, so their agreement shows little. RPBE has no dispersion, so it binds large fragments too weakly, to the slab and to each other. A star marks what is adsorbed. Energies are electronic, with no zero-point energy unless they say so. PET-MAD ran with D3 dispersion. The slab is Ni48Si24, with its lowest 32 atoms held, in a cell of 1.05 nm² by 25 Å, with a dipole correction. Its k-mesh is 2×2 shifted for structures and 3×3 for energies, which are extrapolated from a Gaussian smearing of 0.2 eV. Each energy had a search for lower electronic states. rev-vdW-DF2's also tested for a magnet, and the other methods have spin only where it found one. In a bond or a structure the slab's atoms are marked (s) and the layer's (l), and z is from the slab's highest atom under the layer alone. Atoms count as bonded within 1.22 times the sum of their covalent radii plus 0.1 Å, and hollows of different stacking aren't told apart. Wavenumbers are with the slab held still, so by the reduced mass the stretch of a bond to one of its atoms is too low, by up to about half where that atom is much the lighter. The layer is held still too, so the stretch of a heavy atom's bond to one of its light atoms can be several times too low. The layer's copies are spectators, and whatever the equation names is added to them. Every structure has that same count, which stay whole on the slab but are arranged anew, and its energy is taken against the layer alone, as its own search arranged it, which needn't be the lowest way. What is added can squeeze the spectators into the rest of a small cell, which can cost more than on a wide face at this coverage. Only a metal atom that is added, bare or in a complex, may bond to spectators, and not if one of its ligands is their like. Any other bond to one counts as another species, and so as another step. Whether such a layer would form, or last at a process's temperature, isn't tested here.", "the_layer_alone_in_rev-vdW-DF2": {"copies_by_their_bonds": {"C to 1 Ni (×3)": 3}}, "known_errors": ["Against 9 binding energies of H, O and small molecules on Ru, Rh and Ir, derived from measurements, the mean absolute error was 0.33 eV (29% of the mean size) in rev-vdW-DF2, 0.49 (43%) in r²SCAN+rVV10, 0.33 (29%) in optB88-vdW and 0.29 (25%) in RPBE. In rev-vdW-DF2, all of them were too strong. RPBE's error is mostly that of NH₃ and two alkanes, which it binds too weakly or not at all. In rev-vdW-DF2, 7 differences between them of over 0.2 eV (0.61 on average) were 25% off, and 100% had the right sign. So rev-vdW-DF2 missed our pass mark (0.2 eV and 25%, with differences under 50% off and 85% right in sign). Trends between faces are barely tested. No measured case had a halogen, a precursor or a large ligand, or was on Mo or a compound.", "That check is of clean faces. Among spectators only two values were checked, water's binding among O on Ru and CO's barrier to burning among O on Rh (with 0.44 of a layer, against the measured 0.5), and the mean absolute error was 0.18 eV (20% of the mean size) in rev-vdW-DF2, 0.33 (37%) in r²SCAN+rVV10, 0.18 (21%) in optB88-vdW and 0.27 (30%) in RPBE. These are too few for a pass.", "A lower arrangement may exist. A fragment that is no step's reactant has seldom had such a start.", "Of 161 random states and tops on covered faces, a search twice as long from another seed found one lower by over 0.1 eV for 29 (18%), by 1.12 eV at most, and only a higher one for 25. It found one for 1 of the 2 that had none.", "In 14 random cases with no spin in the narrower cells, VASP's r²SCAN+rVV10 gave the saddles' heights over their two ends within 0.008 eV of this program's on average (1.0% of their mean size), and 0.04 eV at worst."], "search": "The learned potential PET-MAD relaxed 56 starts, and then 48 changes to the lowest. The starts brought the free molecule down onto the layer or into a hole in it, or took its poses from the clean face, so a lower form may lie behind a barrier. One more had DFT's state on the clean face, held while the spectators settled. Some were set aside, as it broke up (9 starts). Another learned potential relaxed the lowest again. DFT relaxed 5 of the proposed structures.", "reaction": "SiH3N(CH3)2(g) → SiH3N(CH3)2*", "its_energy_eV": {"covered": {"rev-vdW-DF2": -1.35, "r²SCAN+rVV10": -1.64, "optB88-vdW": -1.32, "RPBE": -0.1, "range": "1.54 eV, 140% of their mean size (0.32 eV without RPBE)", "signs": "agree"}, "clean": {"rev-vdW-DF2": -2.26, "r²SCAN+rVV10": -2.56, "optB88-vdW": -2.16, "RPBE": -1.14}}, "rise_from_the_clean_face_eV": {"rev-vdW-DF2": 0.91, "optB88-vdW": 0.84, "RPBE": 1.05, "signs": "agree"}, "entrance": "PET-MAD pressed the molecule through the layer onto the slab and lifted it off in several ways, and DFT relaxed only the highest point of the lowest one or two, with the height of its centre held and springs that keep its bonds from stretching far, which can raise it. A point whose layer then moved by over 0.8 Å is passed over, so the easiest way in may be lower. It lay 4.3 Å from the slab, and at -0.34 eV against the free molecule in rev-vdW-DF2. So no clear barrier over the gas was seen, but the potential may hide one further in. The layer moved by up to 0.4 Å in that relaxation, so a point further in may lie higher.", "in_rev-vdW-DF2": {"bonded": "Si to 2 Ni; H to 1 Ni (×2)", "bonded_on_the_clean_face": "N to 1 Ni; Si to 2 Ni and 1 Si; H to 1 Ni (×2)", "bonds_to_the_slab_Å": {"Si10–Ni(s)": [2.28, 2.3], "H12–Ni(s)": [1.59], "H13–Ni(s)": [1.56]}, "own_bonds_Å": {"C1–N5": 1.46, "N5–C6": 1.46, "N5–Si10": 1.75, "Si10–H11": 1.5, "Si10–H12": 1.73, "Si10–H13": 1.76}, "bader_charge_e": -0.05, "bader_charges_e": {"C1": 0.34, "N5": -1.41, "C6": 0.35, "Si10": 2.24}, "work_function_eV": {"the_layer_alone": 4.24, "with_it": 4.05}, "wavenumbers_cm-1": "60 77 95 133 156 188 237 265 318 338 388 481 569 654 727 788 884 962 1026 1050 1080 1124 1151 1248 1391 1416 1421 1431 1448 1465 1575 1646 2087 2833 2849 2910 2921 2989 3011", "to_the_nearest_spectators_Å": ["Si10–H(l) 2.87", "H9–H(l) 2.88", "Si10–H(l) 3.09"], "structure_Å": "C1 0.00 0.00 4.07; H2 -0.55 -0.88 3.71; H3 0.75 -0.34 4.82; H4 -0.72 0.65 4.60; N5 0.61 0.72 2.96; C6 1.31 1.91 3.41; H7 0.61 2.59 3.92; H8 2.13 1.67 4.13; H9 1.76 2.44 2.56; Si10 1.29 -0.24 1.66; H11 2.43 -1.04 2.22; H12 0.04 -1.44 1.60; H13 2.28 1.06 1.00; Ni(s) 1.72 0.64 -0.39; Ni(s) 0.00 -1.23 0.03; H(l) 1.63 -3.03 2.23; H(l) 4.55 3.13 2.51; H(l) -1.74 0.25 2.05"}, "doubts": ["Some of these results are doubtful; see the notes after them."], "notes_on_the_results": {"doubts": ["On PET-MAD 9 of 56 starts of SiH3N(CH3)2* broke up, so it may split where it reaches the slab, as most of those starts put it in a ready hole in the layer. Its state is only the lowest that stayed whole.", "In rev-vdW-DF2 1 of 5 starts of SiH3N(CH3)2* on the clean face didn't stay as they were. The lowest of those became SiH2N(CH3)2* + H*, 0.04 eV below the given state, which may be short-lived.", "On PET-MAD 17 of 112 starts of SiH3N(CH3)2* on the clean face broke up, so it may split as it lands. Its state is only the lowest that stayed whole."]}, "run_times": ["a search for a fragment's layers with the learned potential PET-MAD (152 atoms): 7,235 s on 16 vCPUs (AMD EPYC).", "anneals by molecular dynamics, and relaxations with a learned potential, and not DFT (96 atoms): 108 s on one shared H100.", "relaxations with a learned potential, and not DFT, 2 runs (96 to 109 atoms): 2 s each on one shared H100.", "rev-vdW-DF2 relaxation of a slab in our DFT code, 10 runs (96 to 109 atoms): 103 to 501 s each on 16 vCPUs (AMD EPYC, Intel Xeon).", "rev-vdW-DF2 single point on a slab in our DFT code, with a search for lower electronic states, 6 runs (96 to 109 atoms): 31 to 869 s each on 16 vCPUs (AMD EPYC, Intel Xeon).", "a search for a fragment's poses with the learned potential PET-MAD (85 atoms): 817 s on 16 vCPUs (AMD EPYC).", "a search for a fragment's poses among spectators with the learned potential PET-MAD (109 atoms): 1,320 s on 16 vCPUs (Intel Xeon).", "a search for spectators' places around a held fragment with the learned potential PET-MAD (109 atoms): 217 s on 16 vCPUs (AMD EPYC).", "r²SCAN+rVV10 single point on a slab in our DFT code, with a search for lower electronic states, 4 runs (96 to 109 atoms): 183 to 373 s each on 16 vCPUs (AMD EPYC, Intel Xeon).", "optB88-vdW single point on a slab in our DFT code, with a search for lower electronic states, 4 runs (96 to 109 atoms): 59 to 86 s each on 16 vCPUs (AMD EPYC, Intel Xeon).", "RPBE single point on a slab in our DFT code, with a search for lower electronic states, 4 runs (96 to 109 atoms): 33 to 157 s each on 16 vCPUs (AMD EPYC, Intel Xeon).", "rev-vdW-DF2 force constants of an adsorbate by finite differences in our DFT code, 3 runs (109 atoms): 354 to 506 s each on 16 vCPUs (AMD EPYC).", "rev-vdW-DF2 relaxation with a molecule's height held in our DFT code, with the learned potential PET-MAD choosing the steps, 2 runs (109 atoms): 91 to 101 s each on 16 vCPUs (AMD EPYC)."]}